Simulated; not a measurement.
{"formula": "Y2PoSe2", "space_group": "Immm", "property": "effective masses", "method": {"name": "r²SCAN+rVV10 without spin–orbit coupling or phonons, as the bare bands' conductivity masses, averaged over each edge's carriers at 300 K", "program": "The DFT code and BoltzTraP2 26.3.1", "known_error": "Without spin–orbit coupling, masses in compounds of Tl, Pb, Bi, Po or At can be far off, and in our tests on two lead chalcogenides were about four times the measured ones or more."}, "notes": ["A carrier's mass is the harmonic mean over directions.", "The distance to the next band is the least at one k-point, among the states within 0.1 eV of the edge.", "Spin–orbit coupling on its heavy atoms can change the masses markedly.", "Coordinates of k are in the reciprocal axes of the conventional cell.", "The remaining notes are on the crystal's structure and ground state.", "Nearly all the compounds of Po from which the hull is built are copies of like elements' compounds, so a missing competing phase is likelier than usual.", "Without spin–orbit coupling, the gap in r²SCAN+rVV10 of a compound of Pb, Bi or Po can be far wider than the real one, as it is in PbTe and Bi₂Te₃.", "With spin–orbit coupling a gap in r²SCAN+rVV10 is usually too narrow, so it needn't be nearer the real one than the gap without."], "values": {"electron_mass_mₑ": 0.49, "electron_masses_by_direction_mₑ": {"along a": 0.38, "along c": 0.47, "along b": 0.74}, "electron_density_of_states_mass_mₑ": 1.0, "effective_density_of_conduction_states_at_300_K_per_cm3": 2.7e+19, "conduction_bottom_at": "zone-boundary point k = (0, 0, 1)", "distance_to_the_next_conduction_band_eV": 0.37, "hole_mass_mₑ": 0.39, "hole_masses_by_direction_mₑ": {"along a": 0.2, "along c": 0.52, "along b": 1.2}, "hole_density_of_states_mass_mₑ": 0.54, "effective_density_of_valence_states_at_300_K_per_cm3": 1e+19, "valence_top_at": "Γ", "distance_to_the_next_valence_band_eV": 0.2}, "structure": {"cell": {"a": 4.273, "b": 5.625, "c": 13.566}, "sites": [["Y", "4i", 0, 0, 0.168], ["Po", "2b", 0, 0.5, 0.5], ["Se", "4j", 0.5, 0, 0.3072]], "relaxed_in": "r²SCAN+rVV10", "starting_structure": "a guess, made by putting other elements into another crystal's structure, with its cell estimated from like compounds, by learned potentials and a fit to DFT's volumes"}, "ground_state": {"method": "r²SCAN+rVV10", "program": "dft", "energy_above_hull_meV_per_atom": 24, "magnetic_order": "none"}, "run_times": {"this_property": ["r²SCAN+rVV10 single point with band energies (5 atoms, 64 k-points, bands at 65 k-points): 11 s on 4 vCPUs (AMD EPYC).", "r²SCAN+rVV10 single point with band energies, 5 runs (5 atoms, 64 k-points): from 6 s (bands at 260 k-points) to 13 s (bands at 320 k-points) on 16 vCPUs, summing to 46 s.", "BoltzTraP2, band interpolation and Boltzmann transport (5 atoms, 5 bands, 835 irreducible k-points): 37 s on 4 vCPUs (AMD EPYC).", "Together these used 15 vCPU-minutes."]}}